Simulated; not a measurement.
{"formula": "GeOsS", "space_group": "Pmn2_1", "property": "relaxed structure and formation energy", "method": {"name": "r²SCAN", "program": "our DFT code", "known_error": "On compounds other than oxides and halides in our tests, it missed measured formation enthalpies by 0.06 eV per atom and volumes by 1.6% on average. Its competing phases and elements may have used any of our builds. Put on one zero, their energies agreed within 0.13 meV per atom in nine of ten, but about one magnetic run in fifty ended in another state."}, "notes": ["A learned potential took the relaxation's first steps, and DFT finished it. No distortion of lower symmetry was looked for, except any that an order of spins or orbitals brings, so the crystal may be unstable against one.", "The values with spin–orbit coupling rest on a further run, with no atom moved. All the others leave it out. In our tests on six compounds, our DFT code and VASP differed by 0.01 eV per atom on average in the coupling's effect on the formation energy.", "The hull is built from a list of measured and predicted phases of these elements, in the same method. Most of those were relaxed by a learned potential and then loosely by DFT, which in a few left the potential's cell as it was.", "In our tests the cohesive energies of 22 transition metals missed by 0.4 eV per atom on average, and a compound carries its elements' errors in proportion.", "A label such as Ge1 counts that element's sites, in the structure's order.", "Our list of phases has no other structure of this formula, so none was compared.", "With spin–orbit coupling a gap in r²SCAN is usually too narrow, so it needn't be nearer the real one than the gap without."], "structure": {"cell": {"a": 8.973, "b": 6.089, "c": 5.29}, "sites": [["Ge", "2a", 0, 0.1095, 0], ["Ge", "4b", 0.1591, 0.606, 0.1649], ["Os", "2a", 0, 0.7555, 0.8091], ["Os", "4b", 0.1681, 0.2421, 0.3442], ["S", "2a", 0, 0.37, 0.6542], ["S", "4b", 0.173, 0.873, 0.5101]], "relaxed_in": "r²SCAN", "before_relaxation": {"source": "a guess, made by putting other elements into another crystal's structure, and relaxing or resizing it with learned potentials", "space_group": "Pmn2_1", "cell": {"a": 8.979, "b": 6.07, "c": 5.328}, "sites": [["Ge", "2a", 0, 0.1153, 0], ["Ge", "4b", 0.1596, 0.6097, 0.1635], ["Os", "2a", 0, 0.7564, 0.8087], ["Os", "4b", 0.1674, 0.2433, 0.3433], ["S", "2a", 0, 0.3759, 0.6525], ["S", "4b", 0.1725, 0.8757, 0.5115]]}}, "values": {"formation_energy_eV_per_atom": -0.314, "energy_above_hull_meV_per_atom": 0, "cohesive_energy_eV_per_atom": 5.3, "band_gap_eV": 0.97, "gap_is_direct": false, "least_direct_gap_eV": 1.14, "density_g_per_cm3": 10.17, "volume_Å3_per_atom": 16.06, "magnetic_order": "none", "formation_energy_with_spin_orbit_eV_per_atom": -0.298, "band_gap_with_spin_orbit_eV": 0.79, "least_direct_gap_with_spin_orbit_eV": 0.97, "dimensions_of_bonding": 3, "is_polar": true, "nearest_neighbours_Å": {"Os–S": 2.33, "Ge–Os": 2.38}, "neighbours": {"Ge1": "3 Os (1 at 2.38 and 2 at 2.50 Å) and 3 S (1 at 2.42 and 2 at 2.94 Å) [4 more S at 3.35 to 3.43 Å]", "Ge2": "3 Os (1 at 2.41, 1 at 2.48 and 1 at 2.53 Å), 2 S at 2.45 and 3.06 Å and 1 Ge at 2.85 Å [3 more S at 3.29 to 3.38 Å]", "Os1": "3 S (2 at 2.33 and 1 at 2.49 Å), 3 Ge (1 at 2.38 and 2 at 2.53 Å) and 2 Os at 2.98 Å", "Os2": "3 S (1 at 2.36, 1 at 2.38 and 1 at 2.41 Å), 3 Ge (1 at 2.41, 1 at 2.48 and 1 at 2.50 Å) and 2 Os at 2.98 and 3.02 Å", "S1": "3 Os (2 at 2.36 and 1 at 2.49 Å) and 3 Ge (1 at 2.42 and 2 at 3.06 Å)", "S2": "3 Os (1 at 2.33, 1 at 2.38 and 1 at 2.41 Å) and 2 Ge at 2.45 and 2.94 Å"}, "lowest_mixture_of_other_formulas": [{"formula": "OsGe2", "space_group": "C2/m", "share_of_atoms": 0.5, "formation_energy_eV_per_atom": -0.057, "structure_is_from": "the Materials Project"}, {"formula": "OsS2", "space_group": "Pa-3", "share_of_atoms": 0.5, "formation_energy_eV_per_atom": -0.496, "structure_is_from": "the Materials Project"}], "energy_above_that_mixture_meV_per_atom": -37}, "notes_on_the_results": {"notes": ["Through its 3 S, Ge1 shares edges with 2 Ge, and corners with 9 Os. Through its 2 S, Ge2 shares an edge with 1 Ge, and corners with 1 Ge (Ge–S–Ge 174°) and 6 Os. Through its 3 S, each Os shares corners with 7 Ge and 6 Os (Os–S–Os 79 to 124°).", "The formation energy is relative to diamond Ge, hcp Os and orthorhombic S₈.", "The relaxed crystal is itself among the listed phases, one built by analogy with a form of GeRuS.", "No moments survive from a start with parallel spins.", "The band gap is indirect, from a point near k = (0.33, 0.4, 0) to a point near k = (0.3, 0, 0). The least direct gap lies at a point near k = (0.27, 0.26, 0.01). Here k is in the reciprocal axes of the conventional cell.", "At its size, the gap in r²SCAN is typically 20 to 40% too narrow, by our tests, and can be under half the real one."]}, "run_times": {"relaxation_and_ground_state": ["The learned potential PET-MAD, first guess at the structure, which DFT may not use (18 atoms): 7 s on 4 vCPUs (AMD EPYC).", "Our DFT code, r²SCAN single point, 3 runs (18 atoms): from 28 s (54 k-points) to 56 s (144 k-points) on 4 vCPUs (Intel Xeon), summing to 2.0 min.", "Our DFT code, r²SCAN relaxation (18 atoms, 36 k-points, 8 steps): 39 s on 4 vCPUs (Intel Xeon).", "Our DFT code, r²SCAN single point with band energies, 2 runs (18 atoms, 90 k-points): 33 s (bands at 113 k-points) and 35 s (bands at 64 k-points) on 16 vCPUs (Intel Xeon).", "Our DFT code, r²SCAN+SOC single point with band energies, 2 runs (18 atoms, 54 k-points): 45 s (bands at 16 k-points) and 1.7 min (with a search for the band edges over many further k-points) on 16 vCPUs (Intel Xeon).", "Together these used 69 vCPU-minutes."]}}